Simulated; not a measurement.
{"fragment": "Ru(EtCp)(dmpd)", "formula": "RuC14H20", "covered_by": "dmpd*, 1 in the cell, or 0.6 a nm²", "abbreviations": {"dmpd": "2,4-dimethylpentadienyl, C7H11", "EtCp": "ethylcyclopentadienyl, C7H9"}, "face": "Ru(0001)", "about": "Part of a network of reactions for the thermal atomic layer deposition of Ru on itself. The slab was cut from the crystal at rev-vdW-DF2's lattice (a = 2.711, c = 4.276 Å), and is 6.4 Å thick, with its lowest 50% of atoms held. In rev-vdW-DF2's tests of this slab with Cl, CO and an adatom, a finer k-mesh than the energies' moved an energy of adsorption by up to 0.01 eV (0.5%), a wider cell (where the site was the same) by 0.01 eV (0.6%), and more held layers by 0.07 eV (3.3%), where the percentages are of those energies' mean size.", "method": "Plane-wave PAW DFT in our DFT code. rev-vdW-DF2 made the structures and vibrations, from starts that learned potentials proposed, and r²SCAN+rVV10, optB88-vdW and RPBE are single points on those structures. optB88-vdW is close kin to rev-vdW-DF2, so their agreement shows little. RPBE has no dispersion, so it binds large fragments too weakly, to the slab and to each other. A star marks what is adsorbed. Energies are electronic, with no zero-point energy unless they say so. PET-MAD ran with D3 dispersion. The slab is Ru100, with its lowest 50 atoms held, in a cell of 1.59 nm² by 30 Å, with a dipole correction. Its k-mesh is 2×2 shifted for structures and 3×3 shifted for energies, which are extrapolated from a Gaussian smearing of 0.2 eV. Each energy had a search for lower electronic states. rev-vdW-DF2's also tested for a magnet, and the other methods have spin only where it found one. In a bond or a structure the slab's atoms are marked (s) and the layer's (l), and z is from the slab's highest atom under the layer alone. Atoms count as bonded within 1.22 times the sum of their covalent radii plus 0.1 Å, and hollows of different stacking aren't told apart. Wavenumbers are with the slab held still, so by the reduced mass the stretch of a bond to one of its atoms is too low, by up to about half where that atom is much the lighter. The layer is held still too, so the stretch of a heavy atom's bond to one of its light atoms can be several times too low. The layer's copies are spectators, and whatever the equation names is added to them. Every structure has that same count, which stay whole on the slab but are arranged anew, and its energy is taken against the layer alone, as its own search arranged it, which needn't be the lowest way. What is added can squeeze the spectators into the rest of a small cell, which can cost more than on a wide face at this coverage. Only a metal atom that is added, bare or in a complex, may bond to spectators, and not if one of its ligands is their like. Any other bond to one counts as another species, and so as another step. Whether such a layer would form, or last at a process's temperature, isn't tested here.", "the_layer_alone_in_rev-vdW-DF2": {"copies_by_their_bonds": {"C to 1 Ru (×3); C to 3 Ru (×2); H to 1 Ru": 1}}, "known_errors": ["Against 9 binding energies of H, O and small molecules on Ru, Rh and Ir, derived from measurements, the mean absolute error was 0.33 eV (29% of the mean size) in rev-vdW-DF2, 0.49 (43%) in r²SCAN+rVV10, 0.33 (29%) in optB88-vdW and 0.29 (25%) in RPBE. In rev-vdW-DF2, all of them were too strong. RPBE's error is mostly that of NH₃ and two alkanes, which it binds too weakly or not at all. In rev-vdW-DF2, 7 differences between them of over 0.2 eV (0.61 on average) were 25% off, and 100% had the right sign. So rev-vdW-DF2 missed our pass mark (0.2 eV and 25%, with differences under 50% off and 85% right in sign). Trends between faces are barely tested. No measured case had a halogen, a precursor or a large ligand, or was on Mo or a compound.", "In all 26 whole reactions that were checked against tabulated enthalpies (of metal halides, carbonyls and RuO₄), all four methods put the way from the gaseous precursor to the film too far uphill, by a mean 1.6 to 1.9 eV a molecule (47% to 57% of the mean size). Their spread doesn't show this error, and how it's shared among the steps is unknown.", "That check is of clean faces. Among spectators only two values were checked, water's binding among O on Ru and CO's barrier to burning among O on Rh (with 0.44 of a layer, against the measured 0.5), and the mean absolute error was 0.18 eV (20% of the mean size) in rev-vdW-DF2, 0.33 (37%) in r²SCAN+rVV10, 0.18 (21%) in optB88-vdW and 0.27 (30%) in RPBE. These are too few for a pass.", "A lower arrangement may exist. A fragment that is no step's reactant has seldom had such a start.", "Of 161 random states and tops on covered faces, a search twice as long from another seed found one lower by over 0.1 eV for 29 (18%), by 1.12 eV at most, and only a higher one for 25. It found one for 1 of the 2 that had none.", "In 14 random cases with no spin in the narrower cells, VASP's r²SCAN+rVV10 gave the saddles' heights over their two ends within 0.008 eV of this program's on average (1.0% of their mean size), and 0.04 eV at worst."], "search": "The learned potential PET-MAD relaxed 56 starts, and then 32 changes to the lowest. The starts brought the free molecule down onto the layer or into a hole in it, or took its poses from the clean face, so a lower form may lie behind a barrier. Another learned potential relaxed the lowest again. DFT relaxed 5 of the proposed structures.", "reaction": "Ru(EtCp)(dmpd)(g) → Ru(EtCp)(dmpd)*", "its_energy_eV": {"covered": {"rev-vdW-DF2": -1.23, "r²SCAN+rVV10": -1.62, "optB88-vdW": -1.33, "RPBE": 0.9, "range": "2.52 eV, 198% of their mean size (0.39 eV without RPBE)", "signs": "differ, but only by RPBE's"}, "clean": {"rev-vdW-DF2": -1.49, "r²SCAN+rVV10": -1.93, "optB88-vdW": -1.49, "RPBE": 0.62}}, "rise_from_the_clean_face_eV": {"rev-vdW-DF2": 0.26, "r²SCAN+rVV10": 0.31, "optB88-vdW": 0.16, "RPBE": 0.27, "range": "0.15 eV, 60% of their mean size (0.15 eV without RPBE)", "signs": "agree"}, "in_rev-vdW-DF2": {"bonded": "no bond to the slab", "bonded_on_the_clean_face": "C to 1 Ru (×2)", "bonds_to_the_slab_Å": "none, and the nearest contact is 2.04 Å", "own_bonds_Å": {"Ru1–C2": 2.19, "Ru1–C5": 2.16, "C2–C5": 1.43, "C5–C6": 1.5, "Ru1–C10": 2.23, "C5–C10": 1.44, "Ru1–C12": 2.17, "C10–C12": 1.44, "Ru1–C13": 2.2, "C12–C13": 1.43, "C12–C16": 1.5, "C20–C24": 1.53, "Ru1–C27": 2.2, "C24–C27": 1.5, "Ru1–C28": 2.22, "C27–C28": 1.44, "Ru1–C30": 2.22, "C28–C30": 1.43, "Ru1–C32": 2.19, "C30–C32": 1.43, "Ru1–C34": 2.18, "C27–C34": 1.44, "C32–C34": 1.44}, "bader_charge_e": 0.04, "bader_charges_e": {"Ru1": 0.69, "C2": -0.21, "C5": -0.07, "C6": 0.02, "C10": -0.14, "C12": -0.07, "C13": -0.21, "C16": 0.02, "C20": 0.03, "C24": 0.08, "C27": -0.07, "C28": -0.11, "C30": -0.09, "C32": -0.1, "C34": -0.12}, "work_function_eV": {"the_layer_alone": 4.45, "with_it": 3.43}, "wavenumbers_cm-1": "19 29 39 50 58 60 73 89 109 134 156 162 170 211 212 227 241 260 306 320 334 350 372 389 414 421 429 450 484 511 576 582 593 661 770 799 804 810 813 818 833 845 857 866 881 882 886 935 943 958 973 980 996 1004 1005 1023 1025 1030 1042 1051 1166 1198 1214 1235 1250 1299 1306 1322 1341 1351 1356 1359 1360 1369 1385 1388 1403 1414 1415 1423 1433 1440 1445 1446 1464 2669 2720 2737 2752 2939 2943 2961 2964 2972 3012 3016 3018 3022 3051 3064 3065 3119 3122 3134 3146", "to_the_nearest_spectators_Å": ["H17–H(l) 2.44"], "structure_Å": "Ru1 0.00 0.00 4.14; C2 0.40 1.45 2.55; H3 -0.44 1.25 1.83; H4 0.49 2.51 2.81; C5 1.55 0.63 2.77; C6 2.85 1.26 3.16; H7 3.47 0.59 3.79; H8 3.45 1.50 2.26; H9 2.68 2.21 3.69; C10 1.50 -0.81 2.69; H11 2.42 -1.33 2.97; C12 0.30 -1.62 2.74; C13 -1.01 -1.09 2.52; H14 -1.29 -0.25 1.84; H15 -1.85 -1.75 2.77; C16 0.46 -3.07 3.10; H17 0.66 -3.67 2.18; H18 -0.46 -3.47 3.55; H19 1.32 -3.24 3.77; C20 2.21 -0.53 8.21; H21 2.01 0.47 8.62; H22 1.48 -1.22 8.66; H23 3.21 -0.83 8.53; C24 2.10 -0.53 6.68; H25 2.85 0.16 6.25; H26 2.34 -1.54 6.29; C27 0.73 -0.13 6.21; C28 -0.41 -1.00 6.08; H29 -0.40 -2.08 6.22; C30 -1.54 -0.20 5.72; H31 -2.54 -0.58 5.52; C32 -1.13 1.16 5.63; H33 -1.76 2.00 5.37; C34 0.28 1.20 5.93; H35 0.90 2.10 5.96; H(l) -0.43 -5.85 2.09"}, "notes": ["Ru(EtCp)(dmpd)* is bound differently on the clean face (C to 1 Ru (×2)), so the two faces' values are of unlike states."], "run_times": ["a search for a fragment's layers with the learned potential PET-MAD (244 atoms): 5,777 s on 16 vCPUs (AMD EPYC).", "anneals by molecular dynamics, and relaxations with a learned potential, and not DFT (118 atoms): 135 s on one shared H100.", "relaxations with a learned potential, and not DFT, 2 runs (118 to 153 atoms): 2 s each on one shared H100.", "rev-vdW-DF2 relaxation of a slab in our DFT code, 10 runs (118 to 153 atoms): 189 to 6,995 s each on 16 vCPUs (AMD EPYC, Intel Xeon).", "rev-vdW-DF2 single point on a slab in our DFT code, with a search for lower electronic states, 3 runs (118 atoms): 86 to 2,611 s each on 16 vCPUs (AMD EPYC, Intel Xeon).", "a search for a fragment's poses with the learned potential PET-MAD (135 atoms): 786 s on 16 vCPUs (AMD EPYC).", "a search for a fragment's poses among spectators with the learned potential PET-MAD (153 atoms): 825 s on 16 vCPUs (Intel Xeon).", "r²SCAN+rVV10 single point on a slab in our DFT code, with a search for lower electronic states, 2 runs (118 to 153 atoms): 443 to 1,009 s each on 16 vCPUs (AMD EPYC, Intel Xeon).", "optB88-vdW single point on a slab in our DFT code, with a search for lower electronic states, 2 runs (118 to 153 atoms): 162 to 189 s each on 16 vCPUs (AMD EPYC).", "RPBE single point on a slab in our DFT code, with a search for lower electronic states, 2 runs (118 to 153 atoms): 199 to 322 s each on 16 vCPUs (Intel Xeon).", "a run of our DFT code that needed more memory (153 atoms): 483 s on 16 vCPUs (Intel Xeon).", "rev-vdW-DF2 single point on a slab in our DFT code, with a search for lower electronic states (153 atoms): 2,181 s on 32 vCPUs (Intel Xeon).", "rev-vdW-DF2 force constants of an adsorbate by finite differences in our DFT code, 6 runs (153 atoms): 1,792 to 3,247 s each on 16 vCPUs (AMD EPYC, Intel Xeon)."]}